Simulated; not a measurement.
{"material": "amorphous Ta₇₀Hf₂₂Nb₈ oxide", "nominal_atomic_percent": {"Hf": 6.49, "Nb": 2.36, "O": 70.5, "Ta": 20.65}, "how_its_cells_were_made": "The learned potential PET-MAD-S 1.6 cooled 6 melts of about 100 atoms (starting temperature 4300 to 4500 K) at 94 to 99 K/ps, with its pressure corrected to DFT's, to 45% of their starting temperature, and then to 300 K in a few ps. VASP, in r²SCAN+rVV10 without spin, then relaxed each glass's atoms and volume at 0 K. Springs kept the hot anions from pairing. So fast a quench leaves more disorder than a real glass has, and the composition may really crystallise or unmix.", "cell": "Number 3 of 6. One cell's values scatter about the glass's.", "atoms_in_the_cell": {"Hf": 7, "Nb": 2, "O": 69, "Ta": 20}, "structure": {"method": "A learned potential's quench, last relaxed in r²SCAN+rVV10 by our DFT code.", "cubic_cell_side_angstrom": 10.892, "positions_angstrom": {"Hf": [[1.91, 3.18, 10.23], [0.77, 6.71, 10.2], [7.51, 8.8, 0.77], [3.74, 5.27, 0.95], [6.52, 6.18, 9.29], [0.6, 4.8, 2.07], [0.43, 1.48, 2.46]], "Nb": [[8.7, 5.73, 0.61], [6.7, 3.61, 6.64]], "O": [[9.9, 5.64, 9.72], [7.59, 9.46, 2.65], [7.42, 4.78, 10.5], [3.65, 3.52, 0.04], [5.07, 5.12, 2.48], [2.56, 3.62, 5.19], [10.21, 1.34, 4.29], [4.87, 0.15, 2.08], [8.18, 9.43, 7.69], [1.26, 6.9, 6.25], [7.92, 6.87, 4.44], [10.68, 2.56, 8.69], [8.09, 3.07, 5.47], [6.26, 2.02, 1.19], [7.38, 7.16, 7.64], [5.4, 8.05, 8.9], [1.31, 9.42, 5.61], [10.53, 6.46, 1.08], [6.44, 0.87, 4.8], [7.73, 4.51, 2.22], [10.88, 7.82, 8.41], [1.93, 1.23, 3.94], [1.2, 2.87, 1.25], [5.96, 8.6, 5.68], [2.95, 7.23, 0.81], [1.72, 10.04, 8.15], [3.97, 6.08, 5.13], [1.2, 4.74, 8.84], [9.72, 4.01, 1.02], [4.62, 2.68, 3.6], [5.54, 8.26, 0.75], [2.47, 7.76, 3.84], [0.84, 10.61, 1.73], [4.91, 2.93, 6.51], [2.56, 7.42, 9.05], [7.98, 7.3, 10.3], [5.54, 10.61, 7.81], [0.88, 8.71, 10.64], [2.66, 2.07, 8.47], [1.32, 1.02, 10.3], [9.84, 8.12, 5.72], [0.04, 3.87, 6.36], [8.46, 10.17, 5.0], [4.89, 1.63, 9.67], [6.74, 1.98, 7.8], [4.81, 6.08, 10.34], [6.11, 4.68, 4.77], [7.81, 6.94, 1.87], [0.28, 6.0, 3.69], [3.89, 10.03, 10.5], [8.13, 2.0, 10.31], [10.34, 8.59, 3.34], [10.18, 0.22, 9.1], [9.49, 5.89, 7.08], [9.28, 9.66, 0.41], [0.27, 3.4, 3.51], [8.58, 3.58, 8.04], [9.63, 1.41, 1.39], [3.61, 8.34, 6.61], [3.58, 0.62, 6.49], [6.72, 10.43, 10.63], [1.69, 5.13, 0.32], [3.82, 9.86, 4.29], [1.02, 1.22, 6.4], [5.52, 7.38, 3.41], [8.99, 1.06, 6.81], [7.81, 1.89, 3.04], [6.21, 4.94, 7.78], [2.64, 4.82, 2.78]], "Ta": [[8.6, 8.63, 3.99], [4.75, 1.47, 7.78], [6.77, 5.8, 3.34], [4.09, 8.11, 10.52], [8.24, 2.65, 1.22], [4.31, 7.97, 4.69], [0.07, 10.3, 0.05], [8.84, 1.71, 8.58], [1.96, 8.21, 7.43], [8.45, 1.21, 4.98], [1.11, 0.89, 8.34], [9.26, 7.76, 7.43], [5.84, 1.42, 3.1], [6.35, 8.94, 7.46], [0.89, 2.78, 5.19], [2.5, 10.81, 5.17], [5.22, 0.43, 0.18], [3.95, 4.47, 4.16], [0.74, 7.58, 4.49], [10.31, 4.55, 8.09]]}}, "density": {"method": "The volume that VASP's r²SCAN+rVV10 gave after the learned potential's quench.", "known_error": "It was 4% from the measured density (root mean square) in 45 oxide glasses and dense films.", "g_per_cm3": 7.91}, "thermal_conductivity": {"method": "Calculated by the harmonic theory of Allen and Feldman, in r²SCAN+rVV10 without spin, by our plane-wave PAW DFT code. That relaxed the cell's atoms again at its volume, to 0.003 eV/Å, and found its force constants by perturbation theory, at 500 eV and Γ. They were interpolated to 4×4×4 wavevectors, with the long-ranged forces of the Born charges. A mode's diffusivity sums its couplings to the others by the heat flux, and we gave that sum's delta function a Gaussian's standard deviation of 1.2 meV, which is four spacings of the lower half of the modes. The modes have Bose–Einstein statistics, and the structure is frozen at every temperature. Anharmonicity, the long free paths of sound waves, any electrons' heat and a film's interfaces are left out.", "known_error": "It usually reads low, and it failed its check on films. For about 55 bulk oxide glasses at room temperature, it gave a median 0.8 of the measured value, and 0.65 to 1.1 for eight in ten. About a quarter of those were measured as diffusivities, which we multiplied by our own heat capacities. For 19 oxide and nitride films the median was 0.8 too, but that range was 0.5 to 1.6, and it predicted the changes between one laboratory's films no better than assuming none. In–Zn and In–Ga–Zn oxides read 0.45 to 0.75, and no oxide of Hf or Zr could be checked. Other temperatures are nearly unchecked, and the cold values can be much lower still, as Si₃N₄'s was at 100 K.", "cautions": ["Some of these results are doubtful; see the notes after them."], "at_300_k_w_per_m_k": 0.665, "along_x_y_and_z_at_300_k_w_per_m_k": [0.655, 0.662, 0.678], "by_temperature_w_per_m_k": {"100 K": 0.342, "150 K": 0.46, "200 K": 0.549, "250 K": 0.615, "300 K": 0.665, "400 K": 0.731, "500 K": 0.77, "600 K": 0.794}, "notes_on_the_results": {"cautions": ["In this cell, some interpolated modes away from Γ are imaginary, and are left out."]}}, "dielectric_response": {"method": "Perturbation theory in r²SCAN+rVV10 by our DFT code, on a shifted 2×2×2 mesh, with the ions' part from the harmonic modes at Γ. One soft mode can dominate that part in a cell.", "known_error": "These weren't themselves checked against measurements. In 356 oxide cells both constants were a median 2% above those of a method in VASP, whose static constant erred by about 25% against measured oxides. That one was 1.6 to 1.8 times too high for five of nine films with much La or Zr, and only 0.4 to 0.6 of the four highest measured constants, those of Nb₂O₅, SrTa₂O₆, LaLuO₃ and a bismuth borate.", "electronic_dielectric_constant": 4.41, "static_dielectric_constant": 18.4, "mean_born_charges_e": {"Hf": 5.25, "Nb": 5.67, "O": -2.46, "Ta": 6.08}}, "run_times": ["r²SCAN+rVV10 relaxation, perturbation theory with a field and Allen–Feldman sums in our DFT code (98 atoms): 538 s on 16 vCPUs (AMD EPYC)."]}